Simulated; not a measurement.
{"formula": "Sr2ZnN2", "space_group": "I4/mmm", "property": "point defect", "of": {"defect": "Sr on Zn's site"}, "method": {"name": "DD-RSH-CAM supercell at one k-point, with the atoms held where r²SCAN left them after a search in PBEsol, and corrected for its size", "program": "VASP 6.6.1, with our DFT code for the band gap and the permittivities, and pydefect 0.10.1 for the correction", "known_error": "This sort of defect wasn't checked systematically, but donors' levels deeper than 0.1 eV were 0.4 eV from measured ones on average, and anion vacancies' 0.2 eV."}, "notes": ["Charges from +2 to −2 were calculated, in a supercell of 60 atoms whose images lie 10.9 Å apart. There, at one mean-value k-point, away from Γ, VASP relaxed twelve defect structures with PBEsol, and then, with r²SCAN, the best at each charge that the defect held. A relaxation stops, often at its first step in the second functional, once it is predicted to gain under 4 meV more in the first or 8 meV in the second, and that gain is counted. One that runs out of steps may have up to 50 meV left. The size correction (after Kumagai and Oba) uses a static permittivity of 15.4.", "An electron that might trap itself beside it wasn't sought. Only the nearest neighbours are listed, so longer bonds may be left out.", "The remaining notes are on the crystal's structure and ground state.", "The gap in r²SCAN is typically 20 to 30% too narrow, by our tests."], "values": {"host_band_gap_eV": 1.99, "stable_charges": [1, 0], "transition_levels": [{"charges": "+1/0", "above_valence_band_eV": 0.81, "below_conduction_band_eV": 1.18}]}, "structure": {"cell": {"a": 3.853, "c": 12.773}, "sites": [["Sr", "4e", 0, 0, 0.3415], ["Zn", "2a", 0, 0, 0], ["N", "4e", 0, 0, 0.1425]], "relaxed_in": "r²SCAN", "starting_structure": "a measured one from the Crystallography Open Database"}, "ground_state": {"method": "r²SCAN", "program": "our DFT code", "energy_above_hull_meV_per_atom": 0, "magnetic_order": "none"}, "notes_on_the_results": {"notes": ["VASP then ran DD-RSH-CAM on five of the defect's structures and on the perfect cell, with the atoms held. Those are the states that were stable in r²SCAN or might become so, and the hybrid hasn't tested any other charge. The valence-band top is the perfect cell's highest level, moved by r²SCAN's step from its k-point to the true top, and the gap of 2.0 eV is DD-RSH-CAM's by our DFT code. DD-RSH-CAM's share of exact exchange falls from 100% at short range to 18% at long range, which is the inverse of the crystal's electronic permittivity, and is half way between at 0.4 Å.", "As the Fermi level rises through the gap, the defect's charge goes from +1 to 0. (+1/0) lies 0.81 eV above the valence-band top and 1.18 eV below the conduction-band bottom. No negative state was found to be stable in the gap (though the crossing (0/−1) lies only 0.08 eV inside the conduction band).", "Counting from the valence-band top, the study from r²SCAN's energies, in HSE06's gap of 1.7 eV, has (+1/0) at 0.55 eV. That puts (+1/0) 1.12 eV below HSE06's conduction-band bottom.", "At a charge of 0, it has 2 N at 2.29 Å, where Zn had 2 N at 1.82 Å, and lies 0.9 Å off the site. At a charge of +1, with one unpaired electron and 84% of the atoms' spin on two N, it has 2 N at 2.23 Å, where Zn had 2 N at 1.82 Å, and lies 0.8 Å off the site."]}, "run_times": {"this_property": ["Our DFT code, r²SCAN DFPT permittivity and Born charges with their ground state (5 atoms, 243 k-points, further k-points of its own for the field's response): 24 s on 4 vCPUs (AMD EPYC).", "Our DFT code, RPA@r²SCAN dielectric matrix at one q-point with its ground state (5 atoms, 9 k-points, 851 empty bands, 150 eV screening cutoff): 10 s on 4 vCPUs (AMD EPYC).", "Our DFT code, DD-RSH-CAM single point (5 atoms, 147 k-points): 19 s on 16 vCPUs (AMD EPYC).", "Our DFT code, DD-RSH-CAM's screened stand-in single point with band energies (5 atoms, 147 k-points, bands at 3 k-points): 32 s on 16 vCPUs (AMD EPYC).", "Our DFT code, r²SCAN single point (5 atoms, 100 k-points): 5 s on 4 vCPUs (AMD EPYC).", "Our DFT code, HSE06 single point with band energies (5 atoms, 147 k-points, bands at 3 k-points): 39 s on 16 vCPUs (AMD EPYC).", "Our DFT code, r²SCAN single point with band energies (5 atoms, 243 k-points, bands at 4 k-points): 7 s on 4 vCPUs (AMD EPYC).", "Our DFT code, r²SCAN DFPT Γ-point phonons, permittivity and Born charges with their ground state (5 atoms, 243 k-points, further k-points of its own for the field's response): 18 s on 16 vCPUs (AMD EPYC).", "pydefect, finite-size charge corrections, 19 runs: 2 to 4 s each on 4 vCPUs, summing to 53 s.", "Its runs, timed or not, include those on the perfect crystal, and the semilocal search for the defect's structures."]}}